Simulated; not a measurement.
{"formula": "Cs2NaYBr6", "space_group": "P2_1/c", "property": "electric field gradients and quadrupole couplings", "method": {"name": "r²SCAN+rVV10", "program": "dft", "known_error": "In our tests on 74 crystals, 83 quadrupole couplings of various elements lay typically 10% from the measured ones, and within 25% four times in five, though small ones can be far off."}, "notes": ["The gradients are for atoms at rest. Vzz is the tensor's principal value of largest size. A coupling is the size of eQVzz/h, for the isotope's tabulated quadrupole moment Q (Stone, IAEA, INDC(NDS)-0833, 2021). A site's number counts its element's sites in the structure's order.", "The remaining notes are on the crystal's structure and ground state.", "The gap of a halide in r²SCAN+rVV10 is typically 25 to 35% too narrow, by our tests."], "caution": "Some of these results are doubtful; see the notes after them.", "structure": {"cell": {"a": 7.95, "b": 7.905, "c": 13.739, "beta": 125.35}, "sites": [["Cs", "4e", 0.2488, 0.0075, 0.7496], ["Na", "2a", 0, 0, 0], ["Y", "2d", 0.5, 0, 0.5], ["Br", "4e", 0.2268, 0.234, 0.4854], ["Br", "4e", 0.2532, 0.7402, 0.4863], ["Br", "4e", 0.2815, -0.0005, 0.2536]], "relaxed_in": "r²SCAN+rVV10", "starting_structure": "a calculated one from the Alexandria database"}, "values": {"sites": {"Cs": {"Vzz_1e21_V_per_m2": -1.08, "asymmetry": 0.89, "isotope": "133Cs", "quadrupole_coupling_size_MHz": 0.09, "highest_NQR_line_MHz": 0.018}, "Na": {"Vzz_1e21_V_per_m2": 0.023, "asymmetry": 0.25, "isotope": "23Na", "quadrupole_coupling_size_MHz": 0.058, "highest_NQR_line_MHz": 0.029}, "Y": {"Vzz_1e21_V_per_m2": 0.13, "asymmetry": 0.53}, "Br1": {"Vzz_1e21_V_per_m2": 8.3, "asymmetry": 0.05, "Vzz_axis": "along its bonds to Na and Y", "isotope": "79Br", "quadrupole_coupling_size_MHz": 62.0, "highest_NQR_line_MHz": 31.0}, "Br2": {"Vzz_1e21_V_per_m2": 8.29, "asymmetry": 0.05, "Vzz_axis": "along its bonds to Na and Y", "isotope": "79Br", "quadrupole_coupling_size_MHz": 61.9, "highest_NQR_line_MHz": 30.9}, "Br3": {"Vzz_1e21_V_per_m2": 8.29, "asymmetry": 0.05, "Vzz_axis": "along its bonds to Na and Y", "isotope": "79Br", "quadrupole_coupling_size_MHz": 61.9, "highest_NQR_line_MHz": 30.9}}}, "ground_state": {"method": "r²SCAN+rVV10", "program": "dft", "energy_above_hull_meV_per_atom": 0, "magnetic_order": "none"}, "notes_on_the_results": {"notes": ["By Löwdin's projections, Br1's p orbital along the axis of Vzz holds 1.79 electrons, and the two across it 1.85 each on average; Br2's p orbital along the axis of Vzz holds 1.79 electrons, and the two across it 1.85 each on average; Br3's p orbital along the axis of Vzz holds 1.79 electrons, and the two across it 1.85 each on average. These counts move charge from anions to cations, so they compare only between sites with like neighbours, and to about 0.03 electron. In our tests an imbalance of under 0.2 electron followed the gradient poorly.", "Where the asymmetry is near 1, Vzz's sign and axis say little."]}, "run_times": {"this_property": ["r²SCAN+rVV10 single point with electric field gradients (20 atoms, 60 k-points): 28 s on 16 vCPUs (Intel Xeon).", "r²SCAN+rVV10 single point (20 atoms, 60 k-points): 26 s on 16 vCPUs (Intel Xeon).", "Together these used 14 vCPU-minutes."]}}